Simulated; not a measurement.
{"formula": "CaZrO3", "space_group": "Pnma", "property": "point defect", "of": {"defect": "F on O's site", "site": ["O", "8d", 0.2002, 0.5573, 0.6975]}, "method": {"name": "HSE06 supercell at one k-point, with the atoms relaxed from where r²SCAN left them after a search in PBEsol, and corrected for its size, with r²SCAN's changes of energy in a larger supercell of 200 atoms", "program": "VASP 6.6.1, with our DFT code for the band gap and the permittivities, and pydefect 0.10.1 for the correction", "known_error": "Twenty donors' levels were 0.13 eV from measured ones on average, but the eight deeper than 0.1 eV were 0.3 off and the worst 1.2; those tests had no larger supercell and no relaxation in the hybrid."}, "notes": ["Only the nearest neighbours are listed, so longer bonds may be left out. An element's sites are numbered in the order in which the structure lists them.", "The remaining notes are on the crystal's structure and ground state.", "The gap in r²SCAN is typically 20 to 30% too narrow, by our tests."], "caution": "Some of these results are doubtful; see the notes after them.", "structure": {"cell": {"a": 5.771, "b": 8.013, "c": 5.579}, "sites": [["Ca", "4c", 0.0516, 0.25, 0.4862], ["Zr", "4a", 0, 0, 0], ["O", "4c", 0.4583, 0.25, 0.6078], ["O", "8d", 0.2002, 0.5573, 0.6975]], "relaxed_in": "r²SCAN", "starting_structure": "a measured one from the Crystallography Open Database"}, "values": {"host_band_gap_eV": 5.66, "stable_charges": [1, 0], "further_charges_may_be_stable": true, "transition_levels": [{"charges": "+1/0", "above_valence_band_eV": 5.66, "below_conduction_band_eV": 0.0, "kind": "shallow donor"}]}, "ground_state": {"method": "r²SCAN", "program": "our DFT code", "energy_above_hull_meV_per_atom": 0, "magnetic_order": "none"}, "notes_on_the_results": {"notes": ["Charges from +1 to −1 were calculated, in a supercell of 80 atoms whose images lie 11.2 Å apart. There, at one mean-value k-point, away from Γ, VASP relaxed 22 defect structures with PBEsol, and then, with r²SCAN, the best at each charge that the defect held. A relaxation stops, often at its first step in the second functional, once it is predicted to gain under 4 meV more in the first or 8 meV in the second, and that gain is counted. One that runs out of steps may have up to 50 meV left. The size correction (after Kumagai and Oba) uses a static permittivity of 29 to 53 by axis. Each of two sites of O had its own search through the charges. The numbers here are for the site O2, on which the defect costs least in r²SCAN, to within 0.05 eV, at a charge of 0.", "VASP then relaxed the perfect cell and three of the defect's structures in HSE06, on the same lattice. The perfect cell's atoms moved by up to 0.01 Å, which gained 0.03 eV, and the defect's structures were given the same moves beforehand. The valence-band top is the perfect cell's highest level, moved by r²SCAN's step from its k-point to the true top. The gap of 5.66 eV is HSE06's by our DFT code on r²SCAN's structure, plus the 0.02 eV by which relaxing widened it at the cell's k-point.", "With r²SCAN, VASP also relaxed the states that are stable or nearly so in a larger supercell, of 200 atoms whose images lie 14.9 Å apart, and corrected them likewise. That changed their energies by −0.03 eV at +1, −0.04 eV at 0 and −0.02 eV at −1. HSE06 wasn't run in that cell, and its energies at those charges are given the same changes.", "As the Fermi level rises through the gap, the defect's charge goes from +1 to 0. (+1/0) is shallow: no deeper state of its electron was found, and a hydrogen-like model with a calculated band mass of 0.87 free-electron masses binds it by under 0.01 eV. No negative state was found to be stable in the gap (but no starting structure put a second electron into the first one's distortion).", "Counting from the valence-band top, the study from r²SCAN's energies, in HSE06's gap of 5.64 eV on r²SCAN's structure, has (+1/0) at 5.37 eV. That study's energy at a charge of 0 isn't plain r²SCAN's, whose self-interaction tends to spread a carrier. The trapped electron's energy is taken from its orbital, as calculated in the same structure without that carrier.", "At a charge of +1, it has 2 Zr at 2.26 Å and 2 Ca at 2.41 to 2.73 Å, where O had 2 Zr at 2.10 Å and 2 Ca at 2.36 to 2.66 Å.", "At a charge of −1 it can rearrange, but the best such structure that was found misses being stable by 0.20 eV where it comes nearest: it has 2 Zr at 2.25 Å, 2 Ca at 2.28 to 2.40 Å and 3 O at 2.57 to 2.67 Å, where O had 2 Zr at 2.10 Å and 1 Ca at 2.36 Å, and lies 0.9 Å off the site.", "The defect's own relaxation in HSE06 gained 0.00 eV at +1, 0.01 eV at 0 and 0.02 eV at −1.", "At a charge of −1 the extra electrons spread widely from each of the search's usual starting structures that settled in PBEsol, whose conduction band lies too low. So four distorted starting structures were relaxed again at a k-point where that band lies 0.20 eV higher. The lowest structure that kept those electrons localised was relaxed in r²SCAN at the usual k-point, and kept them there too.", "The levels on the other site are only for information, and are from r²SCAN's energies in the first supercell, counted from HSE06's valence-band top. On O1 it costs 0.06 eV less in mid-gap, and has (+1/0) at 5.49 eV.", "A shallow level's depth isn't the hybrid's own, since the model takes its mass and permittivity from the study in r²SCAN. HSE06 often makes so wide a gap too narrow, by a few tenths of an eV or, in the widest, by over 2 eV, so levels may lie further from one edge or both than is given, and one just inside the true gap may be missed.", "The remaining notes are on the crystal's structure and ground state.", "Learned potentials relaxed some other structures of this formula and put them higher, and DFT didn't calculate them, so one may still be lower."]}, "run_times": {"this_property": ["Our DFT code, r²SCAN single point (20 atoms, 36 k-points): 9 s on 4 vCPUs (Intel Xeon 6975P-C).", "Our DFT code, HSE06 single point with band energies (20 atoms, 24 k-points, bands at 5 k-points): 79 s on 16 vCPUs (Intel Xeon).", "Our DFT code, r²SCAN single point with band energies (20 atoms, 90 k-points, bands at 4 k-points): 9 s on 4 vCPUs (AMD EPYC 9R45).", "Our DFT code, r²SCAN DFPT Γ-point phonons, permittivity and Born charges with their ground state (20 atoms, 36 k-points, further k-points of its own for the field's response): 32 s on 16 vCPUs (AMD EPYC).", "pydefect, finite-size charge corrections, 36 runs: 2 to 4 s each on 4 vCPUs, summing to 95 s.", "Its runs, timed or not, include those on the perfect crystal, and the semilocal search for the defect's structures."]}}